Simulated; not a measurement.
{"material": "amorphous Ta₅₂Ti₂₈Nb₂₀ oxide", "family": "optical oxide films and glasses", "design": {"base": "Ta", "second": "Ti", "second_percent": 28, "third": "Nb", "third_percent": 20, "fourth": null, "fourth_percent": 0}, "nominal_atomic_percent": {"Nb": 5.95, "O": 70.24, "Ta": 15.48, "Ti": 8.33}, "method": "One cell of this glass, which learned potentials quenched from the melt and DFT then relaxed. One cell's values scatter about the glass's. Springs kept the hot anions from pairing. So fast a quench leaves more disorder than a real glass has, and the composition may really crystallise or unmix. VASP then calculated the cells in r²SCAN+rVV10 at one k-point, without spin. A cell counts as relaxed if no force is over 0.15 eV/Å. A learned potential proposes how the ions follow a strain or a field, and directions in which it slides are pinned. That can leave one cell's modulus a fifth too high. The moduli are Voigt's averages, an upper bound. Neighbours are counted within 1.32 times the cation's usual distance to its three nearest anions, and their means are over the cations. The mean bond length averages each kind of bond's median. The formation energy is from the elements' crystals and molecules, whose runs had their own cutoff and k-meshes, with no correction. The electrons' responses are plain r²SCAN's. The spectrum is of independent electrons on a finer mesh, with the empty bands raised by HSE06's shift. Tauc's line is fitted where α is 30,000 to 200,000 per cm, and no gap is given where it ends well below the cells' lowest transitions. The index is at 633 nm, from ε∞ in a finite field, with that spectrum's dispersion.", "check_against_measurements": {"summary": "Against measurements on dense films and bulk glasses of oxides and oxynitrides, this method's mean error, and its root-mean-square error in a change, were: density 1% low and 5% (45 cases); Young's modulus 18% low and 21% (29 cases); index 1% high and 3% (34 cases); dielectric constant κ 3% low and 37% (76 cases); Tauc gap 13% low and 23% (31 cases, and 1 with no value). Over amorphous materials of all sorts, they were 1% high and 2% for 50 bond lengths, and 1% high and 13% for 53 coordination numbers. No formation energy or thermal conductivity was compared.", "properties": {"density": {"bar": "met", "least_change_taken_as_resolved": "12%"}, "Young's modulus": {"bar": "missed, with an error in a change of 21% (23% among films), against a bar of 11% and 64% for predicting no change", "least_change_taken_as_resolved": "26%"}, "refractive index": {"bar": "missed, with an error in a change of 4.1% among films, against a bar of 3.5% and 19% for predicting no change", "least_change_taken_as_resolved": "7%"}, "dielectric constant κ": {"bar": "missed, with an error in a change of 37% (45% among films), against a bar of 15% and 90% for predicting no change", "least_change_taken_as_resolved": "57%"}, "Tauc gap": {"bar": "missed, with an error in a change of 23%, against a bar of 9% and 39% for predicting no change", "least_change_taken_as_resolved": "26%"}, "mean bond length": {"bar": "missed, with an error in a change of 2.7% among films, against a bar of 2% and 22% for predicting no change", "least_change_taken_as_resolved": "4%"}, "mean coordination number": {"bar": "missed, with an error in a change of 13% (15% among films), against a bar of 10% and 69% for predicting no change", "least_change_taken_as_resolved": "17%"}}}, "atoms_in_the_cell": {"Nb": 6, "O": 71, "Ta": 16, "Ti": 8}, "density_g_per_cm3": 6.035, "youngs_modulus_gpa": 87.243, "mean_coordination": 5.367, "mean_bond_length_angstrom": 1.941, "formation_energy_ev_per_atom": -3.039, "static_dielectric_constant": 22.01, "refractive_index": 2.184, "tauc_gap_ev": 4.302, "bulk_modulus_gpa": 61.911, "shear_modulus_gpa": 34.479, "electronic_dielectric_constant": 4.539, "hse06_gap_between_levels_at_gamma_ev": 4.372, "failures": [], "structure_from_the_learned_potential": {"cubic_cell_side_angstrom": 11.117, "positions_angstrom": {"Nb": [[11.041, 0.53, 3.393], [8.871, 8.393, 5.105], [10.655, 3.074, 0.767], [2.946, 9.98, 7.933], [8.62, 0.468, 1.23], [3.566, 0.585, 3.763]], "O": [[6.231, 5.29, 0.062], [3.513, 3.075, 10.047], [1.267, 7.395, 10.397], [9.216, 7.519, 6.788], [7.652, 9.085, 3.232], [6.878, 6.466, 7.931], [8.242, 0.539, 10.378], [4.266, 2.297, 3.604], [7.906, 9.007, 9.004], [8.708, 2.547, 1.092], [0.496, 9.887, 3.418], [7.821, 2.875, 7.088], [10.924, 2.907, 2.957], [6.173, 4.414, 4.794], [6.141, 0.13, 4.468], [1.457, 10.134, 0.753], [4.631, 2.802, 6.294], [8.769, 6.218, 10.01], [5.177, 8.852, 4.339], [9.396, 10.26, 5.587], [1.27, 1.011, 9.907], [7.193, 9.064, 6.092], [1.43, 7.772, 1.853], [3.694, 10.925, 5.48], [0.062, 0.993, 5.162], [5.783, 2.412, 8.779], [7.734, 6.906, 4.695], [5.81, 2.325, 0.27], [5.227, 7.606, 9.697], [9.085, 9.829, 0.971], [3.508, 5.194, 4.451], [6.824, 8.064, 0.841], [10.134, 7.579, 0.667], [3.996, 8.167, 1.026], [10.954, 1.971, 7.71], [10.449, 7.306, 8.786], [1.479, 0.148, 7.214], [9.805, 8.025, 3.32], [1.916, 0.919, 2.834], [0.344, 3.883, 5.712], [3.488, 0.817, 8.514], [6.368, 0.274, 7.217], [9.203, 0.515, 3.114], [4.33, 10.568, 2.579], [8.219, 6.235, 2.07], [0.404, 5.961, 3.612], [10.359, 2.67, 10.134], [2.554, 7.819, 4.261], [5.512, 6.439, 2.966], [10.738, 9.669, 7.791], [0.964, 6.175, 7.024], [2.887, 9.459, 9.671], [4.845, 6.892, 6.067], [4.004, 5.597, 8.335], [9.918, 4.446, 7.985], [3.556, 0.782, 0.362], [8.905, 0.667, 7.946], [0.998, 5.038, 9.574], [1.928, 8.633, 7.246], [8.913, 4.568, 4.258], [11.018, 8.172, 5.379], [7.982, 3.471, 9.82], [2.098, 3.469, 7.899], [10.526, 4.925, 0.714], [1.424, 2.832, 0.797], [4.654, 9.156, 7.421], [3.611, 5.777, 11.042], [10.833, 0.949, 1.25], [6.921, 3.976, 2.289], [5.758, 10.983, 9.779], [6.863, 0.165, 1.725]], "Ta": [[2.278, 8.536, 0.303], [10.724, 4.351, 4.109], [7.07, 3.628, 0.44], [5.626, 9.956, 5.89], [1.688, 0.921, 0.61], [7.455, 10.792, 8.939], [4.261, 6.973, 4.331], [4.653, 1.438, 10.062], [9.163, 2.825, 8.5], [10.673, 6.362, 10.485], [8.592, 8.069, 1.722], [0.759, 7.899, 3.576], [5.348, 6.986, 0.288], [10.477, 0.097, 6.847], [2.923, 4.786, 9.651], [7.27, 5.431, 3.54]], "Ti": [[0.592, 4.521, 7.464], [8.465, 7.252, 8.541], [0.178, 7.882, 7.197], [4.555, 3.726, 4.755], [6.169, 10.165, 3.028], [6.149, 2.176, 7.104], [5.185, 6.945, 7.902], [1.689, 1.675, 8.28]]}}, "structure_relaxed_by_dft": {"cubic_cell_side_angstrom": 11.101, "positions_angstrom": {"Nb": [[11.018, 0.543, 3.395], [8.865, 8.387, 5.106], [10.659, 3.076, 0.748], [2.966, 9.976, 7.953], [8.638, 0.461, 1.177], [3.599, 0.558, 3.75]], "O": [[6.185, 5.278, 0.093], [3.588, 3.127, 10.076], [1.24, 7.418, 10.342], [9.199, 7.492, 6.775], [7.66, 9.091, 3.255], [6.827, 6.476, 7.908], [8.246, 0.523, 10.325], [4.273, 2.279, 3.541], [7.876, 8.988, 8.965], [8.718, 2.546, 1.083], [0.492, 9.872, 3.415], [7.809, 2.9, 7.043], [10.931, 2.883, 2.937], [6.155, 4.38, 4.822], [6.052, 0.12, 4.38], [1.463, 10.1, 0.769], [4.554, 2.764, 6.24], [8.727, 6.202, 10.013], [5.183, 8.798, 4.328], [9.417, 10.256, 5.54], [1.269, 0.976, 9.913], [7.207, 9.093, 6.073], [1.421, 7.726, 1.847], [3.684, 10.877, 5.477], [0.101, 1.026, 5.161], [5.773, 2.427, 8.709], [7.711, 6.893, 4.694], [5.864, 2.299, 0.258], [5.209, 7.609, 9.729], [9.106, 9.804, 0.973], [3.474, 5.167, 4.413], [6.797, 8.096, 0.9], [10.122, 7.553, 0.701], [3.991, 8.166, 1.102], [10.939, 1.979, 7.692], [10.394, 7.294, 8.78], [1.479, 0.138, 7.222], [9.794, 8.0, 3.33], [1.934, 0.904, 2.814], [0.375, 3.848, 5.709], [3.478, 0.838, 8.517], [6.341, 0.309, 7.142], [9.193, 0.527, 3.097], [4.293, 10.509, 2.536], [8.212, 6.208, 2.086], [0.407, 5.948, 3.634], [10.348, 2.677, 10.092], [2.559, 7.814, 4.256], [5.511, 6.391, 2.945], [10.7, 9.653, 7.765], [0.965, 6.161, 7.035], [2.923, 9.453, 9.687], [4.796, 6.856, 6.074], [3.938, 5.655, 8.371], [9.896, 4.463, 7.964], [3.574, 0.783, 0.35], [8.886, 0.69, 7.891], [0.961, 5.037, 9.613], [1.938, 8.611, 7.31], [8.917, 4.532, 4.287], [11.024, 8.159, 5.392], [7.965, 3.462, 9.792], [2.085, 3.474, 7.974], [10.49, 4.919, 0.743], [1.453, 2.829, 0.761], [4.678, 9.137, 7.412], [3.551, 5.835, 11.078], [10.822, 0.942, 1.224], [6.93, 3.943, 2.311], [5.759, 10.981, 9.719], [6.873, 0.145, 1.686]], "Ta": [[2.28, 8.503, 0.318], [10.731, 4.326, 4.107], [7.089, 3.641, 0.45], [5.609, 9.946, 5.851], [1.716, 0.904, 0.646], [7.439, 10.78, 8.866], [4.254, 6.944, 4.319], [4.673, 1.474, 10.042], [9.141, 2.828, 8.459], [10.651, 6.359, 10.476], [8.577, 8.048, 1.743], [0.756, 7.893, 3.582], [5.327, 6.986, 0.345], [10.481, 0.114, 6.822], [2.895, 4.808, 9.686], [7.273, 5.394, 3.571]], "Ti": [[0.592, 4.509, 7.455], [8.424, 7.225, 8.527], [0.186, 7.882, 7.215], [4.524, 3.703, 4.708], [6.151, 10.115, 2.946], [6.128, 2.212, 7.029], [5.141, 6.986, 7.909], [1.678, 1.668, 8.301]]}}, "run_times": ["melt and quench on the learned potential PET-MAD-S 1.6 (with VASP's single points, to correct its pressure), 6 runs (101 to 104 atoms): 5,406 to 9,394 s each on 4 vCPUs (AMD EPYC, Intel Xeon).", "r²SCAN+rVV10 relaxation in VASP, 6 runs (101 to 104 atoms): 590 to 2,038 s each on 16 vCPUs (AMD EPYC).", "r²SCAN response to a field in VASP, 4 runs (101 to 104 atoms): 1,660 to 4,119 s each on 16 vCPUs (AMD EPYC, Intel Xeon).", "r²SCAN+rVV10 force constants in VASP, 4 runs (101 to 104 atoms): 730 to 1,019 s each on 16 vCPUs (AMD EPYC, Intel Xeon).", "r²SCAN+rVV10 elastic constants in VASP, 6 runs (101 to 104 atoms): 1,093 to 1,898 s each on 16 vCPUs (AMD EPYC, Intel Xeon).", "HSE06 levels in VASP, 4 runs (101 to 104 atoms): 360 to 467 s each on 16 vCPUs (AMD EPYC, Intel Xeon).", "r²SCAN optical spectrum in VASP, 4 runs (101 to 104 atoms): 734 to 1,361 s each on 16 vCPUs (AMD EPYC, Intel Xeon).", "r²SCAN response to a field in VASP (again, by damped steps, as the Born charges had missed their sum rule) (101 atoms): 5,111 s on 16 vCPUs (AMD EPYC)."]}